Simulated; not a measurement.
{"material": "amorphous Sn₅₀Si₃₀Ge₂₀ oxide", "nominal_atomic_percent": {"Ge": 6.67, "O": 66.67, "Si": 10.0, "Sn": 16.67}, "how_its_cells_were_made": "The learned potential PET-MAD-S 1.6 cooled 6 melts of about 100 atoms (starting temperature 3600 to 4100 K) at 80 to 90 K/ps, with its pressure corrected to DFT's, to 45% of their starting temperature, and then to 300 K in a few ps. VASP, in r²SCAN+rVV10 without spin, then relaxed each glass's atoms and volume at 0 K. Springs kept the hot anions from pairing. So fast a quench leaves more disorder than a real glass has, and the composition may really crystallise or unmix.", "cell": "Number 1 of 6. One cell's values scatter about the glass's.", "atoms_in_the_cell": {"Ge": 7, "O": 68, "Si": 10, "Sn": 17}, "structure": {"method": "A learned potential's quench, last relaxed in r²SCAN+rVV10 by our DFT code.", "cubic_cell_side_angstrom": 11.132, "positions_angstrom": {"Ge": [[4.93, 0.06, 0.96], [1.35, 10.54, 5.38], [8.73, 7.31, 5.31], [7.1, 10.83, 3.43], [4.74, 10.8, 7.3], [10.03, 9.57, 7.19], [3.14, 6.21, 4.29]], "O": [[1.65, 1.03, 6.06], [4.51, 5.93, 7.24], [4.27, 7.44, 5.05], [4.62, 5.12, 4.22], [7.76, 8.14, 10.3], [3.63, 2.16, 3.74], [7.33, 0.98, 4.64], [4.12, 3.58, 1.28], [7.92, 10.8, 10.81], [2.07, 4.7, 4.39], [6.64, 3.4, 1.93], [6.48, 9.5, 4.34], [0.52, 4.97, 7.57], [3.83, 9.41, 2.94], [1.43, 10.95, 3.66], [7.18, 6.61, 5.64], [9.0, 6.93, 1.33], [8.78, 8.61, 6.46], [3.24, 0.28, 1.12], [2.63, 5.78, 0.07], [0.57, 10.99, 1.18], [9.12, 9.82, 8.73], [6.93, 8.56, 1.78], [1.36, 3.13, 1.3], [0.09, 2.44, 8.18], [0.32, 5.88, 1.63], [4.36, 4.09, 9.76], [7.36, 2.5, 6.92], [2.67, 6.64, 2.71], [6.27, 0.08, 7.99], [2.57, 9.38, 5.79], [9.79, 3.91, 2.73], [1.11, 9.79, 9.85], [0.38, 4.26, 10.08], [8.81, 3.12, 4.94], [5.89, 0.47, 2.39], [6.9, 2.89, 9.52], [0.1, 7.36, 10.08], [5.56, 1.39, 10.99], [10.81, 9.96, 5.28], [0.26, 8.56, 7.65], [6.77, 4.72, 7.79], [2.43, 7.72, 8.69], [0.18, 3.31, 4.99], [3.39, 0.21, 8.26], [2.41, 2.24, 9.86], [10.01, 9.46, 0.05], [6.56, 5.23, 10.97], [6.21, 3.42, 4.88], [4.62, 7.16, 1.11], [2.88, 3.25, 6.71], [9.96, 6.08, 5.28], [8.72, 1.67, 8.71], [7.2, 6.07, 2.83], [8.62, 10.58, 2.64], [0.21, 8.84, 2.53], [5.26, 9.96, 10.94], [10.68, 0.74, 10.07], [9.25, 4.15, 8.38], [4.59, 0.18, 5.63], [10.57, 0.14, 7.36], [8.77, 8.05, 3.73], [4.84, 9.04, 6.99], [9.08, 3.98, 0.18], [5.23, 7.48, 9.45], [10.39, 1.4, 3.51], [2.09, 8.24, 0.82], [1.99, 6.73, 5.7]], "Si": [[7.92, 7.52, 2.46], [8.63, 9.46, 10.21], [10.23, 1.15, 8.57], [0.09, 10.58, 10.84], [0.98, 8.31, 9.11], [3.05, 6.91, 1.15], [10.87, 4.05, 8.62], [7.44, 2.39, 5.33], [7.83, 3.36, 8.22], [10.06, 2.88, 3.96]], "Sn": [[5.69, 3.4, 0.03], [2.19, 9.94, 2.0], [10.5, 10.58, 3.18], [7.97, 4.95, 1.43], [10.88, 4.14, 0.98], [5.96, 8.14, 0.06], [5.45, 5.63, 9.1], [2.19, 2.69, 4.92], [10.98, 7.6, 0.93], [3.34, 7.69, 6.97], [2.54, 3.83, 10.99], [4.99, 3.42, 3.12], [2.35, 1.85, 7.98], [5.87, 5.26, 5.88], [0.54, 5.31, 5.66], [4.55, 9.48, 4.74], [6.98, 0.83, 9.6]]}}, "density": {"method": "The volume that VASP's r²SCAN+rVV10 gave after the learned potential's quench.", "known_error": "It was 4% from the measured density (root mean square) in 45 oxide glasses and dense films.", "g_per_cm3": 4.69}, "thermal_conductivity": {"method": "Calculated by the harmonic theory of Allen and Feldman, in r²SCAN+rVV10 without spin, by our plane-wave PAW DFT code. That relaxed the cell's atoms again at its volume, to 0.003 eV/Å, and found its force constants by perturbation theory, at 500 eV and Γ. They were interpolated to 4×4×4 wavevectors, with the long-ranged forces of the Born charges. A mode's diffusivity sums its couplings to the others by the heat flux, and we gave that sum's delta function a Gaussian's standard deviation of 1.2 meV, which is four spacings of the lower half of the modes. The modes have Bose–Einstein statistics, and the structure is frozen at every temperature. Anharmonicity, the long free paths of sound waves, any electrons' heat and a film's interfaces are left out.", "known_error": "It usually reads low, and it failed its check on films. For about 55 bulk oxide glasses at room temperature, it gave a median 0.8 of the measured value, and 0.65 to 1.1 for eight in ten. About a quarter of those were measured as diffusivities, which we multiplied by our own heat capacities. For 19 oxide and nitride films the median was 0.8 too, but that range was 0.5 to 1.6, and it predicted the changes between one laboratory's films no better than assuming none. In–Zn and In–Ga–Zn oxides read 0.45 to 0.75, and no oxide of Hf or Zr could be checked. Other temperatures are nearly unchecked, and the cold values can be much lower still, as Si₃N₄'s was at 100 K.", "at_300_k_w_per_m_k": 0.61, "along_x_y_and_z_at_300_k_w_per_m_k": [0.657, 0.545, 0.627], "by_temperature_w_per_m_k": {"100 K": 0.361, "150 K": 0.466, "200 K": 0.532, "250 K": 0.577, "300 K": 0.61, "400 K": 0.651, "500 K": 0.675, "600 K": 0.691}}, "dielectric_response": {"method": "Perturbation theory in r²SCAN+rVV10 by our DFT code, on a shifted 2×2×2 mesh, with the ions' part from the harmonic modes at Γ. One soft mode can dominate that part in a cell.", "known_error": "These weren't themselves checked against measurements. In 356 oxide cells both constants were a median 2% above those of a method in VASP, whose static constant erred by about 25% against measured oxides. That one was 1.6 to 1.8 times too high for five of nine films with much La or Zr, and only 0.4 to 0.6 of the four highest measured constants, those of Nb₂O₅, SrTa₂O₆, LaLuO₃ and a bismuth borate.", "electronic_dielectric_constant": 3.29, "static_dielectric_constant": 11.0, "mean_born_charges_e": {"Ge": 3.54, "O": -1.84, "Si": 3.43, "Sn": 3.88}}, "run_times": ["r²SCAN+rVV10 relaxation, perturbation theory with a field and Allen–Feldman sums in our DFT code (102 atoms): 565 s on 16 vCPUs (AMD EPYC)."]}